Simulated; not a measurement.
{"series": "Responses to fields and strains: HfO2 with n Y on cation sites and n P on cation sites, in a cell of 32 formula units, stress-free", "what_changes": "the number n", "about": "These values are gathered from the members' own records, and the series may have further members that aren't given here. A pair of members is compared in the methods that have both. The methods disagree on it if two put it in opposite orders, each by more than any stated margin, and it's otherwise too close to tell if one is within that margin. Signs are counted likewise. A percentage is null where the mean size is within the margin. Agreement between methods doesn't show that they're right.", "quantities": [{"quantity": "the polar phase's mean static permittivity", "methods_and_checks": ["DFT, for one domain at 0 K, from structures that the learned potential PET-MAD proposed. Each functional has its own relaxations. Against measurements, the static permittivity of stress-free cells in r²SCAN+rVV10 had errors of −31 to +145% (8 values) in HfO2 and its alloys and −11 to +27% (6 values) in ZrO2 and its alloys."], "members": [{"member": "n = 0 (Hf32O64)", "r²SCAN+rVV10": 20.9, "r²SCAN": 21.6, "PBEsol": 22.3, "LDA": 21.1, "HSE06": 20.8}, {"member": "n = 1 (Hf30YPO64)", "r²SCAN+rVV10": 21.3, "r²SCAN": 22.1, "PBEsol": 22.7, "LDA": 21.4, "HSE06": 21.5}, {"member": "n = 2 (Hf28Y2P2O64)", "r²SCAN+rVV10": 25.8, "r²SCAN": 26.0, "PBEsol": 27.8, "LDA": 26.2}, {"member": "n = 3 (Hf26Y3P3O64)", "note": "No value in r²SCAN+rVV10. It distorted past our own limits for counting it as that phase, or changed its variant."}], "agreement": {"margin": 0.3, "all methods": {"on_each_member's_sign": {"agree": 3, "disagree": 0}, "on_each_pair's_order": {"agree": 2, "disagree": 0, "too_close_to_tell": 1}}, "r²SCAN against r²SCAN+rVV10": {"on_each_member's_sign": {"agree": 3, "disagree": 0}, "on_each_pair's_order": {"agree": 3, "disagree": 0}, "mean_difference": 0.567, "mean_absolute_difference_as_percent_of_the_mean_size": 2.5, "mean_absolute_difference_in_changes_between_members_as_percent_of_their_mean_size": 12.2}, "PBEsol against r²SCAN+rVV10": {"on_each_member's_sign": {"agree": 3, "disagree": 0}, "on_each_pair's_order": {"agree": 3, "disagree": 0}, "mean_difference": 1.6, "mean_absolute_difference_as_percent_of_the_mean_size": 7.1, "mean_absolute_difference_in_changes_between_members_as_percent_of_their_mean_size": 12.2}, "LDA against r²SCAN+rVV10": {"on_each_member's_sign": {"agree": 3, "disagree": 0}, "on_each_pair's_order": {"agree": 2, "disagree": 0, "too_close_to_tell": 1}, "mean_difference": 0.233, "mean_absolute_difference_as_percent_of_the_mean_size": 1.0, "mean_absolute_difference_in_changes_between_members_as_percent_of_their_mean_size": 6.1}, "HSE06 against r²SCAN+rVV10": {"on_each_member's_sign": {"agree": 2, "disagree": 0}, "on_each_pair's_order": {"agree": 1, "disagree": 0}, "mean_difference": 0.05, "mean_absolute_difference_as_percent_of_the_mean_size": 0.7, "mean_absolute_difference_in_changes_between_members_as_percent_of_their_mean_size": 75.0}}}, {"quantity": "the polar phase's e33, in C/m²", "methods_and_checks": ["DFT, for one domain at 0 K, from structures that the learned potential PET-MAD proposed. Each functional has its own relaxations. Signs are for an axis along the polarisation, as counted from the fluorite structure. This quantity wasn't checked against measurements in HfO2 or ZrO2."], "members": [{"member": "n = 0 (Hf32O64)", "r²SCAN+rVV10": -1.4, "r²SCAN": -1.27, "PBEsol": -1.34, "LDA": -1.47, "HSE06": -1.3}, {"member": "n = 1 (Hf30YPO64)", "r²SCAN+rVV10": -1.22, "r²SCAN": -1.14, "PBEsol": -1.15, "LDA": -1.29, "HSE06": -1.17}, {"member": "n = 2 (Hf28Y2P2O64)", "r²SCAN+rVV10": -1.86, "r²SCAN": -1.52, "PBEsol": -1.79, "LDA": -1.86}, {"member": "n = 3 (Hf26Y3P3O64)", "note": "No value in r²SCAN+rVV10. It distorted past our own limits for counting it as that phase, or changed its variant."}], "agreement": {"margin": 0.015, "all methods": {"on_each_member's_sign": {"agree": 3, "disagree": 0}, "on_each_pair's_order": {"agree": 3, "disagree": 0}}, "r²SCAN against r²SCAN+rVV10": {"on_each_member's_sign": {"agree": 3, "disagree": 0}, "on_each_pair's_order": {"agree": 3, "disagree": 0}, "mean_difference": 0.183, "mean_absolute_difference_as_percent_of_the_mean_size": 12.3, "mean_absolute_difference_in_changes_between_members_as_percent_of_their_mean_size": 40.6}, "PBEsol against r²SCAN+rVV10": {"on_each_member's_sign": {"agree": 3, "disagree": 0}, "on_each_pair's_order": {"agree": 3, "disagree": 0}, "mean_difference": 0.0667, "mean_absolute_difference_as_percent_of_the_mean_size": 4.5, "mean_absolute_difference_in_changes_between_members_as_percent_of_their_mean_size": 1.6}, "LDA against r²SCAN+rVV10": {"on_each_member's_sign": {"agree": 3, "disagree": 0}, "on_each_pair's_order": {"agree": 3, "disagree": 0}, "mean_difference": -0.0467, "mean_absolute_difference_as_percent_of_the_mean_size": 3.1, "mean_absolute_difference_in_changes_between_members_as_percent_of_their_mean_size": 10.9}, "HSE06 against r²SCAN+rVV10": {"on_each_member's_sign": {"agree": 2, "disagree": 0}, "on_each_pair's_order": {"agree": 1, "disagree": 0}, "mean_difference": 0.075, "mean_absolute_difference_as_percent_of_the_mean_size": 5.7, "mean_absolute_difference_in_changes_between_members_as_percent_of_their_mean_size": 27.8}}}, {"quantity": "the polar phase's d33 with its plane clamped, in pm/V", "methods_and_checks": ["DFT, for one domain at 0 K, from structures that the learned potential PET-MAD proposed. Each functional has its own relaxations. Signs are for an axis along the polarisation, as counted from the fluorite structure. This quantity wasn't checked against measurements in HfO2 or ZrO2."], "members": [{"member": "n = 0 (Hf32O64)", "r²SCAN+rVV10": -3.42, "r²SCAN": -3.1, "PBEsol": -3.42, "LDA": -3.64, "HSE06": -3.11}, {"member": "n = 1 (Hf30YPO64)", "r²SCAN+rVV10": -3.28, "r²SCAN": -3.1, "PBEsol": -3.22, "LDA": -3.48, "HSE06": -3.16}, {"member": "n = 2 (Hf28Y2P2O64)", "r²SCAN+rVV10": -5.64, "r²SCAN": -4.51, "PBEsol": -5.51, "LDA": -5.72}, {"member": "n = 3 (Hf26Y3P3O64)", "note": "No value in r²SCAN+rVV10. It distorted past our own limits for counting it as that phase, or changed its variant."}], "agreement": {"margin": 0.05, "all methods": {"on_each_member's_sign": {"agree": 3, "disagree": 0}, "on_each_pair's_order": {"agree": 2, "disagree": 0, "too_close_to_tell": 1}}, "r²SCAN against r²SCAN+rVV10": {"on_each_member's_sign": {"agree": 3, "disagree": 0}, "on_each_pair's_order": {"agree": 2, "disagree": 0, "too_close_to_tell": 1}, "mean_difference": 0.543, "mean_absolute_difference_as_percent_of_the_mean_size": 13.2, "mean_absolute_difference_in_changes_between_members_as_percent_of_their_mean_size": 40.3}, "PBEsol against r²SCAN+rVV10": {"on_each_member's_sign": {"agree": 3, "disagree": 0}, "on_each_pair's_order": {"agree": 3, "disagree": 0}, "mean_difference": 0.0633, "mean_absolute_difference_as_percent_of_the_mean_size": 1.5, "mean_absolute_difference_in_changes_between_members_as_percent_of_their_mean_size": 5.5}, "LDA against r²SCAN+rVV10": {"on_each_member's_sign": {"agree": 3, "disagree": 0}, "on_each_pair's_order": {"agree": 3, "disagree": 0}, "mean_difference": -0.167, "mean_absolute_difference_as_percent_of_the_mean_size": 4.1, "mean_absolute_difference_in_changes_between_members_as_percent_of_their_mean_size": 5.9}, "HSE06 against r²SCAN+rVV10": {"on_each_member's_sign": {"agree": 2, "disagree": 0}, "on_each_pair's_order": {"agree": 0, "disagree": 0, "too_close_to_tell": 1}, "mean_difference": 0.215, "mean_absolute_difference_as_percent_of_the_mean_size": 6.4, "mean_absolute_difference_in_changes_between_members_as_percent_of_their_mean_size": 135.7}}}, {"quantity": "the tetragonal phase's mean static permittivity", "methods_and_checks": ["DFT, for one domain at 0 K, from structures that the learned potential PET-MAD proposed. Each functional has its own relaxations. Against measurements, the static permittivity of stress-free cells in r²SCAN+rVV10 had errors of −31 to +145% (8 values) in HfO2 and its alloys and −11 to +27% (6 values) in ZrO2 and its alloys."], "members": [{"member": "n = 0 (Hf32O64)", "r²SCAN+rVV10": 79.6, "r²SCAN": 122.1, "PBEsol": 85.4, "LDA": 56.2, "HSE06": 81.3}, {"member": "n = 1 (Hf30YPO64)", "note": "In r²SCAN+rVV10, r²SCAN, PBEsol and HSE06 the tetragonal cell has distorted with the cell's own period, and only 47 to 70% of the Hf and Zr that could have eight bonds keep them. That can halve its permittivity. The other methods are in a less distorted form. In r²SCAN+rVV10 the tetragonal cell would deform if it were wholly free, so its permittivity is only that of a held cell. The other methods weren't tested for that.", "PBEsol": 42.5, "LDA": 41.9, "HSE06": 35.1}, {"member": "n = 2 (Hf28Y2P2O64)", "note": "In every method the tetragonal cell has distorted with the cell's own period, and only 46 to 54% of the Hf and Zr that could have eight bonds keep them. That can halve its permittivity.", "r²SCAN+rVV10": 30.7, "r²SCAN": 30.7, "PBEsol": 32.1, "LDA": 33.5, "HSE06": 29.5}, {"member": "n = 3 (Hf26Y3P3O64)", "note": "In every method the tetragonal cell has distorted with the cell's own period, and only 46 to 62% of the Hf and Zr that could have eight bonds keep them. That can halve its permittivity. In r²SCAN+rVV10 the tetragonal cell would deform if it were wholly free, so its permittivity is only that of a held cell. The other methods weren't tested for that.", "PBEsol": 45.1, "LDA": 34.1, "HSE06": 31.1}]}, {"quantity": "the monoclinic phase's mean static permittivity", "methods_and_checks": ["DFT, for one domain at 0 K, from structures that the learned potential PET-MAD proposed. Each functional has its own relaxations. Against measurements, the static permittivity of stress-free cells in r²SCAN+rVV10 had errors of −31 to +145% (8 values) in HfO2 and its alloys and −11 to +27% (6 values) in ZrO2 and its alloys."], "members": [{"member": "n = 0 (Hf32O64)", "r²SCAN+rVV10": 17.3, "r²SCAN": 17.6, "PBEsol": 18.2, "LDA": 17.5, "HSE06": 17.0}, {"member": "n = 1 (Hf30YPO64)", "r²SCAN+rVV10": 17.0, "r²SCAN": 17.4, "PBEsol": 17.9, "LDA": 17.0, "HSE06": 16.8}, {"member": "n = 2 (Hf28Y2P2O64)", "r²SCAN+rVV10": 17.0, "r²SCAN": 17.5, "PBEsol": 17.9, "LDA": 16.8, "HSE06": 17.1}, {"member": "n = 3 (Hf26Y3P3O64)", "r²SCAN+rVV10": 17.4, "r²SCAN": 18.0, "PBEsol": 18.2, "LDA": 17.0, "HSE06": 17.7}], "agreement": {"margin": 0.2, "all methods": {"on_each_member's_sign": {"agree": 4, "disagree": 0}, "on_each_pair's_order": {"agree": 0, "disagree": 1, "too_close_to_tell": 5}}, "r²SCAN against r²SCAN+rVV10": {"on_each_member's_sign": {"agree": 4, "disagree": 0}, "on_each_pair's_order": {"agree": 2, "disagree": 0, "too_close_to_tell": 4}, "mean_difference": 0.45, "mean_absolute_difference_as_percent_of_the_mean_size": 2.6, "mean_absolute_difference_in_changes_between_members_as_percent_of_their_mean_size": 66.7}, "PBEsol against r²SCAN+rVV10": {"on_each_member's_sign": {"agree": 4, "disagree": 0}, "on_each_pair's_order": {"agree": 4, "disagree": 0, "too_close_to_tell": 2}, "mean_difference": 0.875, "mean_absolute_difference_as_percent_of_the_mean_size": 5.1, "mean_absolute_difference_in_changes_between_members_as_percent_of_their_mean_size": 20.0}, "LDA against r²SCAN+rVV10": {"on_each_member's_sign": {"agree": 4, "disagree": 0}, "on_each_pair's_order": {"agree": 2, "disagree": 0, "too_close_to_tell": 4}, "mean_difference": -0.1, "mean_absolute_difference_as_percent_of_the_mean_size": 1.2, "mean_absolute_difference_in_changes_between_members_as_percent_of_their_mean_size": 133.3}, "HSE06 against r²SCAN+rVV10": {"on_each_member's_sign": {"agree": 4, "disagree": 0}, "on_each_pair's_order": {"agree": 2, "disagree": 0, "too_close_to_tell": 4}, "mean_difference": -0.025, "mean_absolute_difference_as_percent_of_the_mean_size": 1.3, "mean_absolute_difference_in_changes_between_members_as_percent_of_their_mean_size": 140.0}}}]}